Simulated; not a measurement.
{"material": "amorphous Si₇₆P₁₆B₈ oxide", "family": "silicate glasses and oxynitrides", "design": {"base": "Si", "second": "P", "second_percent": 16, "third": "B", "third_percent": 8, "fourth": null, "fourth_percent": 0, "nitrogen": 0}, "nominal_atomic_percent": {"B": 2.63, "O": 67.11, "P": 5.26, "Si": 25.0}, "method": "One cell of this glass, which learned potentials quenched from the melt and DFT then relaxed. One cell's values scatter about the glass's. Springs kept the hot anions from pairing. So fast a quench leaves more disorder than a real glass has, and the composition may really crystallise or unmix. VASP then calculated the cells in r²SCAN+rVV10 at one k-point, without spin. A cell counts as relaxed if no force is over 0.15 eV/Å. A learned potential proposes how the ions follow a strain or a field, and directions in which it slides are pinned. That can leave one cell's modulus a fifth too high. The moduli are Voigt's averages, an upper bound. Neighbours are counted within 1.32 times the cation's usual distance to its three nearest anions, and their means are over the cations. The mean bond length averages each kind of bond's median. The formation energy is from the elements' crystals and molecules, whose runs had their own cutoff and k-meshes, with no correction. The electrons' responses are plain r²SCAN's. The spectrum is of independent electrons on a finer mesh, with the empty bands raised by HSE06's shift. Tauc's line is fitted where α is 30,000 to 200,000 per cm, and no gap is given where it ends well below the cells' lowest transitions. The index is at 633 nm, from ε∞ in a finite field, with that spectrum's dispersion.", "check_against_measurements": {"summary": "Against measurements on dense films and bulk glasses of oxides and oxynitrides, this method's mean error, and its root-mean-square error in a change, were: density 1% low and 5% (45 cases); Young's modulus 18% low and 21% (29 cases); index 1% high and 3% (34 cases); dielectric constant κ 3% low and 37% (76 cases); Tauc gap 13% low and 23% (31 cases, and 1 with no value). Over amorphous materials of all sorts, they were 1% high and 2% for 50 bond lengths, and 1% high and 13% for 53 coordination numbers. No formation energy or thermal conductivity was compared.", "properties": {"density": {"bar": "met", "least_change_taken_as_resolved": "12%"}, "Young's modulus": {"bar": "missed, with an error in a change of 21% (23% among films), against a bar of 11% and 64% for predicting no change", "least_change_taken_as_resolved": "26%"}, "refractive index": {"bar": "missed, with an error in a change of 4.1% among films, against a bar of 3.5% and 19% for predicting no change", "least_change_taken_as_resolved": "7%"}, "dielectric constant κ": {"bar": "missed, with an error in a change of 37% (45% among films), against a bar of 15% and 90% for predicting no change", "least_change_taken_as_resolved": "57%"}, "Tauc gap": {"bar": "missed, with an error in a change of 23%, against a bar of 9% and 39% for predicting no change", "least_change_taken_as_resolved": "26%"}, "mean bond length": {"bar": "missed, with an error in a change of 2.7% among films, against a bar of 2% and 22% for predicting no change", "least_change_taken_as_resolved": "4%"}, "mean coordination number": {"bar": "missed, with an error in a change of 13% (15% among films), against a bar of 10% and 69% for predicting no change", "least_change_taken_as_resolved": "17%"}}}, "atoms_in_the_cell": {"B": 3, "O": 67, "P": 5, "Si": 25}, "density_g_per_cm3": 2.357, "youngs_modulus_gpa": 57.838, "mean_coordination": 3.939, "mean_bond_length_angstrom": 1.591, "formation_energy_ev_per_atom": -2.815, "static_dielectric_constant": 4.209, "refractive_index": 1.497, "tauc_gap_ev": 7.559, "bulk_modulus_gpa": 26.738, "shear_modulus_gpa": 25.379, "electronic_dielectric_constant": 2.218, "hse06_gap_between_levels_at_gamma_ev": 5.153, "failures": [], "structure_from_the_learned_potential": {"cubic_cell_side_angstrom": 11.127, "positions_angstrom": {"B": [[6.503, 9.49, 4.272], [8.055, 7.666, 3.527], [7.332, 9.462, 9.194]], "O": [[7.427, 3.18, 4.87], [1.649, 3.906, 8.918], [4.992, 0.613, 10.002], [3.801, 2.455, 8.942], [10.783, 10.452, 7.967], [4.756, 1.912, 6.726], [2.029, 11.101, 9.04], [8.952, 0.413, 4.865], [0.827, 8.605, 9.631], [0.322, 5.731, 4.95], [9.098, 8.381, 3.016], [5.192, 4.605, 0.475], [3.388, 4.158, 6.931], [4.959, 9.57, 0.426], [2.319, 7.489, 5.159], [3.892, 0.592, 2.357], [1.881, 7.296, 7.734], [10.747, 10.447, 2.776], [6.85, 10.201, 5.414], [6.281, 0.414, 1.285], [2.651, 2.39, 5.123], [0.776, 10.692, 0.097], [2.593, 1.456, 0.163], [8.518, 2.88, 7.068], [2.27, 5.544, 3.23], [9.912, 6.342, 1.728], [4.844, 3.639, 4.687], [2.462, 8.672, 0.495], [7.658, 5.407, 1.09], [6.901, 4.857, 6.756], [10.207, 3.979, 9.689], [0.682, 0.658, 4.641], [1.813, 9.699, 6.725], [0.326, 1.744, 9.909], [4.402, 7.018, 0.023], [9.044, 9.394, 6.276], [9.875, 2.457, 0.657], [8.029, 0.264, 7.247], [9.227, 4.156, 2.634], [6.32, 8.995, 8.392], [0.593, 3.944, 1.916], [6.451, 1.885, 8.486], [4.146, 8.48, 6.835], [2.612, 5.171, 0.64], [10.9, 8.452, 0.869], [7.167, 10.231, 10.288], [1.208, 1.223, 7.017], [10.578, 7.836, 7.742], [0.587, 7.623, 3.22], [10.334, 1.884, 3.093], [1.353, 1.103, 2.338], [8.067, 6.254, 3.41], [6.388, 3.679, 2.496], [8.979, 1.611, 9.288], [3.835, 5.127, 9.4], [8.636, 9.092, 8.907], [5.649, 9.991, 3.366], [0.427, 6.207, 9.456], [5.968, 1.415, 3.731], [4.593, 10.909, 7.745], [3.824, 8.83, 9.326], [9.155, 4.714, 5.559], [3.039, 3.117, 2.206], [0.17, 3.133, 5.485], [6.996, 8.216, 4.119], [10.965, 4.962, 7.359], [7.348, 3.022, 11.079]], "P": [[0.655, 7.471, 8.634], [7.874, 3.981, 6.128], [0.142, 0.616, 3.184], [8.689, 5.527, 2.184], [8.263, 10.724, 5.848]], "Si": [[5.463, 0.332, 2.672], [7.941, 1.712, 8.067], [1.484, 0.746, 10.36], [0.985, 9.122, 0.083], [0.26, 4.649, 8.858], [2.788, 1.578, 1.763], [1.201, 10.885, 7.667], [5.831, 10.861, 11.005], [10.016, 2.436, 10.183], [6.621, 3.986, 0.898], [2.145, 4.459, 2.013], [4.754, 9.366, 8.095], [2.582, 8.279, 6.541], [10.35, 3.101, 2.023], [3.934, 8.531, 10.911], [4.9, 1.32, 8.385], [6.113, 3.007, 3.915], [9.714, 9.271, 7.754], [1.201, 1.899, 5.567], [1.421, 6.584, 4.143], [4.02, 5.463, 10.969], [3.97, 3.007, 5.904], [10.741, 4.594, 5.826], [3.239, 3.893, 8.533], [10.444, 7.847, 2.272]]}}, "structure_relaxed_by_dft": {"cubic_cell_side_angstrom": 11.137, "positions_angstrom": {"B": [[6.526, 9.507, 4.275], [8.066, 7.664, 3.531], [7.343, 9.477, 9.197]], "O": [[7.424, 3.183, 4.878], [1.651, 3.915, 8.943], [4.987, 0.591, 9.998], [3.785, 2.441, 8.944], [10.796, 10.461, 7.989], [4.745, 1.916, 6.724], [2.034, 11.119, 9.049], [8.979, 0.435, 4.883], [0.844, 8.606, 9.646], [0.293, 5.727, 4.924], [9.118, 8.375, 3.032], [5.222, 4.631, 0.481], [3.383, 4.166, 6.946], [4.993, 9.571, 0.422], [2.299, 7.477, 5.185], [3.893, 0.578, 2.345], [1.891, 7.296, 7.759], [10.774, 10.438, 2.79], [6.886, 10.228, 5.409], [6.283, 0.426, 1.284], [2.64, 2.408, 5.132], [0.744, 10.714, 0.077], [2.575, 1.46, 0.162], [8.5, 2.89, 7.076], [2.276, 5.54, 3.242], [9.931, 6.349, 1.746], [4.842, 3.651, 4.694], [2.472, 8.731, 0.504], [7.703, 5.391, 1.082], [6.887, 4.862, 6.743], [10.204, 3.984, 9.682], [0.69, 0.66, 4.636], [1.813, 9.695, 6.748], [0.315, 1.754, 9.893], [4.375, 7.03, 0.019], [9.069, 9.422, 6.277], [9.912, 2.466, 0.654], [8.041, 0.268, 7.253], [9.246, 4.159, 2.65], [6.32, 9.019, 8.401], [0.596, 3.946, 1.938], [6.441, 1.872, 8.48], [4.151, 8.477, 6.848], [2.626, 5.155, 0.648], [10.924, 8.45, 0.869], [7.187, 10.259, 10.289], [1.199, 1.219, 7.017], [10.607, 7.85, 7.751], [0.605, 7.63, 3.218], [10.352, 1.865, 3.084], [1.353, 1.079, 2.337], [8.066, 6.252, 3.399], [6.402, 3.717, 2.512], [8.98, 1.615, 9.289], [3.851, 5.114, 9.418], [8.644, 9.095, 8.902], [5.665, 10.015, 3.374], [0.418, 6.213, 9.458], [5.953, 1.436, 3.723], [4.581, 10.917, 7.738], [3.823, 8.855, 9.34], [9.149, 4.713, 5.577], [3.037, 3.103, 2.222], [0.146, 3.126, 5.48], [7.013, 8.231, 4.12], [11.001, 4.961, 7.351], [7.36, 2.989, 11.122]], "P": [[0.663, 7.481, 8.651], [7.867, 3.984, 6.13], [0.145, 0.601, 3.185], [8.713, 5.527, 2.189], [8.289, 10.75, 5.857]], "Si": [[5.465, 0.336, 2.67], [7.937, 1.715, 8.074], [1.467, 0.758, 10.359], [0.985, 9.147, 0.084], [0.258, 4.654, 8.862], [2.783, 1.567, 1.763], [1.203, 10.893, 7.679], [5.848, 10.877, 11.011], [10.012, 2.443, 10.189], [6.644, 3.986, 0.901], [2.151, 4.454, 2.025], [4.754, 9.375, 8.102], [2.585, 8.274, 6.559], [10.362, 3.097, 2.033], [3.937, 8.553, 10.926], [4.889, 1.312, 8.383], [6.113, 3.026, 3.915], [9.73, 9.276, 7.761], [1.19, 1.902, 5.569], [1.416, 6.582, 4.147], [4.033, 5.465, 10.987], [3.963, 3.022, 5.908], [10.74, 4.594, 5.821], [3.237, 3.891, 8.549], [10.466, 7.866, 2.28]]}}, "run_times": ["melt and quench on the learned potential PET-MAD-S 1.6 (with VASP's single points, to correct its pressure), 6 runs (100 to 101 atoms): 8,097 to 10,978 s each on 4 vCPUs (AMD EPYC).", "r²SCAN+rVV10 relaxation in VASP, 6 runs (100 to 101 atoms): 284 to 616 s each on 16 vCPUs (AMD EPYC, Intel Xeon).", "r²SCAN response to a field in VASP, 4 runs (100 to 101 atoms): 1,090 to 1,858 s each on 16 vCPUs (AMD EPYC).", "r²SCAN response to a field in VASP (again, by damped steps, as the Born charges had missed their sum rule), 4 runs (100 to 101 atoms): 1,343 to 3,981 s each on 16 vCPUs (AMD EPYC, Intel Xeon).", "r²SCAN+rVV10 force constants in VASP, 4 runs (100 to 101 atoms): 608 to 1,635 s each on 16 vCPUs (AMD EPYC).", "r²SCAN+rVV10 elastic constants in VASP, 6 runs (100 to 101 atoms): 763 to 1,306 s each on 16 vCPUs (AMD EPYC, Intel Xeon).", "HSE06 levels in VASP, 4 runs (100 to 101 atoms): 161 to 236 s each on 16 vCPUs (AMD EPYC).", "r²SCAN optical spectrum in VASP, 4 runs (100 to 101 atoms): 383 to 700 s each on 16 vCPUs (AMD EPYC, Intel Xeon)."]}